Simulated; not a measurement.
{"formula": "TlGdSeS", "space_group": "R3m", "property": "altermagnetism and spin splitting", "method": {"name": "r²SCAN+rVV10", "program": "dft", "known_error": "Its classing of a given order agreed with a second analysis for all 137 antiferromagnets in our tests, so it is as sure as the calculated order and structure."}, "notes": ["These values belong to the calculated collinear order, which may well not be the real one, and another order would have others.", "The values leave out spin–orbit coupling.", "The remaining notes are on the crystal's structure and ground state.", "The gap in r²SCAN+rVV10 is typically 20 to 30% too narrow, by our tests.", "r²SCAN+rVV10 can choose the wrong magnetic order, or give one to a crystal that really has none."], "values": {"is_altermagnet": false, "largest_spin_moment_within_a_sphere_μB": 6.97}, "structure": {"cell": {"a": 4.11, "c": 22.699}, "sites": [["Tl", "3a", 0, 0, 0], ["Gd", "3a", 0, 0, 0.4964], ["Se", "3a", 0, 0, 0.2364], ["S", "3a", 0, 0, 0.7668]], "relaxed_in": "r²SCAN+rVV10", "starting_structure": "a calculated one from the Open Quantum Materials Database"}, "ground_state": {"method": "r²SCAN+rVV10", "program": "dft", "energy_above_hull_meV_per_atom": 2, "magnetic_order": "antiferromagnetic"}, "notes_on_the_results": {"notes": ["In the calculated order, spins are opposed in 2/3 of the Gd–Gd pairs at 4.11 Å. The real crystal's pattern can be another.", "It isn't an altermagnet, since a translation takes one spin's atoms to the other's, which makes the two spins' bands the same at every k-point. None of the orders that were searched is one."]}}